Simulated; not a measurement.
{"formula": "MnNbO4", "space_group": "C2/m", "property": "electric field gradients and quadrupole couplings", "method": {"name": "r²SCAN+U (U = 1.7 eV on Mn)", "program": "dft", "known_error": "In our tests on 74 crystals, none a known magnet or with a U, 83 quadrupole couplings lay typically 10% from the measured ones, but small ones can be far off, and in four salts with nearly degenerate d orbitals Fe's Mössbauer splittings were mostly 1.6 to 3 times too large."}, "notes": ["The gradients are for atoms at rest. Vzz is the tensor's principal value of largest size. A coupling is the size of eQVzz/h, for the isotope's tabulated quadrupole moment Q (Stone, IAEA, INDC(NDS)-0833, 2021). A site's number counts its element's sites in the structure's order.", "The gradients are those of the magnetic state, whose order, uneven filling of the orbitals or slight distortion can give a site a gradient or an asymmetry that the structure's symmetry forbids. Where it makes a site's atoms differ, the largest is given. An NQR line leaves out the hyperfine field of that order, which would split it.", "The remaining notes are on the crystal's structure and ground state.", "In our tests on oxides, the gap in r²SCAN with a U missed measured ones by 0.5 eV on average, and was about as often too wide as too narrow.", "r²SCAN+U can choose the wrong magnetic order, or give one to a crystal that really has none."], "caution": "The crystal's structure or ground state is in some doubt; see the notes after the results.", "values": {"sites": {"Mn": {"Vzz_1e21_V_per_m2": -4.61, "asymmetry": 0.13, "isotope": "55Mn", "quadrupole_coupling_size_MHz": 36.8, "highest_NQR_line_MHz": 11.0}, "Nb": {"Vzz_1e21_V_per_m2": -2.18, "asymmetry": 0.03, "Vzz_axis": "at 88° to its shortest bond (to O)", "isotope": "93Nb", "quadrupole_coupling_size_MHz": 16.9, "highest_NQR_line_MHz": 2.81}, "O1": {"Vzz_1e21_V_per_m2": 4.09, "asymmetry": 0.49, "isotope": "17O", "quadrupole_coupling_size_MHz": 2.53, "highest_NQR_line_MHz": 0.727}, "O2": {"Vzz_1e21_V_per_m2": -0.78, "asymmetry": 0.12, "isotope": "17O", "quadrupole_coupling_size_MHz": 0.48, "highest_NQR_line_MHz": 0.144}, "O3": {"Vzz_1e21_V_per_m2": 6.04, "asymmetry": 0.41, "isotope": "17O", "quadrupole_coupling_size_MHz": 3.74, "highest_NQR_line_MHz": 1.09}, "O4": {"Vzz_1e21_V_per_m2": -5.54, "asymmetry": 0.15, "isotope": "17O", "quadrupole_coupling_size_MHz": 3.43, "highest_NQR_line_MHz": 1.02}}}, "structure": {"cell": {"a": 12.058, "b": 3.858, "c": 6.93, "beta": 106.65}, "sites": [["Mn", "4i", 0.2007, 0, 0.3075], ["Nb", "4i", 0.105, 0, 0.7319], ["O", "4i", 0.0584, 0, 0.3711], ["O", "4i", 0.1314, 0, 0.9955], ["O", "4i", 0.266, 0, 0.6647], ["O", "4i", 0.36, 0, 0.2982]], "relaxed_in": "r²SCAN+U (U = 1.7 eV on Mn)", "starting_structure": "a calculated one from the Alexandria database"}, "ground_state": {"method": "r²SCAN+U", "program": "dft", "energy_above_hull_meV_per_atom": 27, "magnetic_order": "antiferromagnetic"}, "notes_on_the_results": {"notes": ["By Löwdin's projections, Nb's d orbitals hold 3.06 electrons, and dxy + dx²−y² − (dxz + dyz)/2 − dz² is +0.04, with z along the axis of Vzz. These counts move charge from anions to cations, so they compare only between sites with like neighbours, and to about 0.03 electron. A positive imbalance makes Vzz more positive, but uneven p orbitals, which aren't counted, often outweigh it.", "The remaining notes are on the crystal's structure and ground state.", "Another structure of this formula, one built by analogy in space group Cmmm, lies 7 meV per atom below the crystal.", "The electrons with a U may settle in several states, and this is the lowest that a search found in this cell."]}, "run_times": {"this_property": ["r²SCAN+U single point with electric field gradients (24 atoms, 120 k-points, spin-polarised): 31 s on 16 vCPUs (AMD EPYC).", "r²SCAN+U single point (24 atoms, 120 k-points, spin-polarised): 41 s on 16 vCPUs (AMD EPYC).", "Together these used 19 vCPU-minutes."]}}